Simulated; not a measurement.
{"formula": "C6H8Cl2CuN2", "space_group": "C2/m", "property": "band gap and magnetic moments under pressure", "method": {"name": "r²SCAN+rVV10, from cells of slightly less and more volume with the shape and atoms relaxed, at 0 K", "program": "dft", "known_error": "In our tests of r²SCAN on nine mostly stiff crystals without moments, the gap's dE/d ln V was on average 1.0 eV from the measured one and its dE/dP 7 meV per GPa, though a soft crystal's error per GPa can be many times that, and those tests say nothing of a magnet's slopes."}, "notes": ["The remaining notes are on the crystal's structure and ground state.", "r²SCAN binds monovalent Cu in halides too weakly against divalent Cu and the metal, by 0.3 to 0.5 eV for each Cu atom in our tests against measurement. So it makes the real CuCl, CuBr and CuI unstable, and halides with less Cu too stable.", "Without a U, the gap in r²SCAN+rVV10 of a compound with moments on an open d shell can be several times too narrow.", "r²SCAN+rVV10 can choose the wrong magnetic order, or give one to a crystal that really has none."], "caution": "Some of these results are doubtful; see the notes after them.", "values": {"gap_slope_with_pressure_meV_per_GPa": null, "gap_slope_with_log_volume_eV": null, "least_direct_gap_slope_with_log_volume_eV": null, "log_moment_slope_with_log_volume": null, "hydrostatic_bulk_modulus_GPa": null}, "structure": {"cell": {"a": 12.538, "b": 6.845, "c": 9.427, "beta": 105.69}, "sites": [["N", "8j", 0.0409, 0.2014, 0.3242], ["H", "8j", 0.0647, 0.3584, 0.919], ["H", "8j", 0.1199, 0.1441, 1.0138], ["H", "8j", 0.1662, 0.1813, 0.5196], ["H", "8j", 0.1804, 0.2439, 0.8814], ["Cu", "4i", 0.4574, 0, 0.6646], ["C", "8j", 0.027, 0.1031, 0.7875], ["C", "8j", 0.1019, 0.2178, 0.9077], ["C", "8j", 0.1108, 0.1007, 0.4312], ["Cl", "4i", 0.3134, 0, 0.7646], ["Cl", "4i", 0.3688, 0, 0.3742]], "relaxed_in": "r²SCAN+rVV10", "starting_structure": "a measured one from the Crystallography Open Database"}, "ground_state": {"method": "r²SCAN+rVV10", "program": "dft", "energy_above_hull_meV_per_atom": 241, "band_gap_eV": 1.45, "magnetic_order": "antiferromagnetic"}, "notes_on_the_results": {"notes": ["Under pressure the cell has a strain that costs next to nothing, so no slope is given.", "Its elastic constants didn't settle whether the structure is mechanically stable, and these results are for it with its symmetry kept."]}, "run_times": {"this_property": ["r²SCAN+rVV10 relaxation in a fixed cell, 7 runs (76 atoms, 60 k-points, spin-polarised): from 3.5 min (2 steps) to 5.0 min (11 steps) on 16 vCPUs (AMD EPYC), summing to 32 min."]}}